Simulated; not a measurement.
{"formula": "Mn3Ni12Ga", "space_group": "P4/mmm", "property": "orbital make-up of the electronic states", "method": {"name": "r²SCAN, with Löwdin's projections of the states", "program": "our DFT code", "known_error": "In our tests on 61 crystals, our DFT code and VASP agreed within 0.05 eV on a centre and 1 point on a share nine times in ten, but another choice of orbitals often changes a share by 10 to 60% of itself, and typically moves a centre by 0.1 eV, or by 0.3 for an early metal's d and 0.7 for a metal's p."}, "notes": ["Our DFT code projects the states on free atoms' orbitals, made orthogonal by Löwdin's method, and our own script averages over energy, so counts and shares are approximate.", "A shell's centre is the mean energy of the middle 80% of its filled states, over all its element's atoms, and its marks are the means around their 10% and 90% points. Its count includes its share of the bonds, so a formally empty shell has one too.", "Energies are from the Fermi level, and states are counted down to −12 eV, or −17 for Ga 4s and Ga 4p. A shell may have gaps between its marks, so its centre is a mean and needn't be a level. Weight in a distant band can pull a mark far out, and the centre too.", "Densities of states are of both spins, and are converged to about 5%, except beside narrow peaks and in dips. Those at the Fermi level are averaged over about 0.1 eV, so beside a steep edge they take in its tail.", "The rest of the states lies in shells that aren't named, such as most elements' outer s, or in no orbital, as between the atoms. Most metals' empty p shells aren't projected on, so their neighbours' counts and shares take in part of that weight.", "The remaining notes are on the crystal's structure and ground state.", "r²SCAN can give a metal moments that are too large, or that the real one lacks, and can choose the wrong order."], "values": {"filled_shells": {"Mn 3d": {"electrons_per_atom": 5.7, "centre_eV": -2.55, "lower_mark_eV": -4.6, "upper_mark_eV": -0.7}, "Ni 3d": {"electrons_per_atom": 8.8, "centre_eV": -2.1, "lower_mark_eV": -4.0, "upper_mark_eV": -0.7}, "Ga 4s": {"electrons_per_atom": 1.3, "centre_eV": -7.57, "lower_mark_eV": -10.0, "upper_mark_eV": -2.4}, "Ga 4p": {"electrons_per_atom": 2.6, "centre_eV": -4.36, "lower_mark_eV": -7.3, "upper_mark_eV": -1.5}}, "states_at_the_fermi_level_per_eV_per_atom": 0.43, "mean_states_per_eV_per_atom_in_ranges_from_the_fermi_level": {"−1.5 to 0 eV": 1.91, "−0.3 to 0 eV": 0.48, "0 to 0.3 eV": 0.53, "0 to 1.5 eV": 0.42}, "shares_at_the_fermi_level_percent": {"Ni 3d": 75, "Mn 3d": 7, "Ga 4p": 3, "Ga 4s": 1, "the rest": 15}, "states_at_the_fermi_level_per_eV_per_atom_of_its_element": {"Mn 3d": 0.16, "Ni 3d": 0.43, "Ga 4s": 0.046, "Ga 4p": 0.18}}, "structure": {"cell": {"a": 3.553, "c": 14.125}, "sites": [["Mn", "1a", 0, 0, 0], ["Mn", "2g", 0, 0, 0.2507], ["Ni", "1c", 0.5, 0.5, 0], ["Ni", "1d", 0.5, 0.5, 0.5], ["Ni", "2h", 0.5, 0.5, 0.2514], ["Ni", "4i", 0, 0.5, 0.1254], ["Ni", "4i", 0, 0.5, 0.3761], ["Ga", "1b", 0, 0, 0.5]], "relaxed_in": "r²SCAN", "starting_structure": "a calculated one from the Alexandria database"}, "ground_state": {"method": "r²SCAN", "program": "our DFT code", "energy_above_hull_meV_per_atom": 0, "magnetic_order": "ferromagnetic"}, "notes_on_the_results": {"notes": ["Within 1.5 eV of the Fermi level the density of states, per eV and atom and averaged over about 0.1 eV, is highest (2.96) at −0.85 eV. Within 1.5 eV of the Fermi level it is lowest (0.21) at +0.90 eV."]}, "run_times": {"this_property": ["Our DFT code, r²SCAN single point with density of states (16 atoms, 300 k-points, 1,805-point k-mesh for the density of states, spin-polarised): 49 s on 16 vCPUs (AMD EPYC)."]}}